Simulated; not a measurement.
{"series": "Knocking atoms off a monolayer of MoS₂, then modified (added H: 4 in the cell, or 2.9 per nm²), along the normal", "what_changes": "the kicked atoms", "about": "These values are gathered from the members' own records, and the series may have further members that aren't given here. A pair of members is compared in the methods that have both. The methods disagree on it if two put it in opposite orders, each by more than any stated margin, and it's otherwise too close to tell if one is within that margin. Signs are counted likewise. A percentage is null where the mean size is within the margin. Agreement between methods doesn't show that they're right.", "quantities": [{"quantity": "the least kick that takes it off, in eV", "methods_and_checks": ["Molecular dynamics in r²SCAN in VASP, on few k-points, with each threshold found to within 3%. Where surfaces are compared, each has one site, chosen for its few bonds to the host, and beside a foreign atom if any is. It needn't be the easiest site. A group's atoms all get the same velocity, and the threshold for a recoil of just one of them could be quite different. A sample was searched again in other functionals. Three thresholds in r²SCAN were checked against electron-beam damage. A threshold's largest part is the energy to free an atom, which was checked by 24 elements' cohesive energies, without zero-point or spin–orbit terms. In r²SCAN those are a mean of 0.36 eV (6%) off, and the differences between elements 0.51 eV (25%), of which 94% have the right sign. The three thresholds meet the marks that were set beforehand, and those differences miss theirs, of 20%. Neither check has a surface of this sort, so it's unchecked."], "members": [{"member": "Mo from atom 29, with 7 bonds to H and S", "note": "It probably has to squeeze past another atom.", "r²SCAN": 17.6}, {"member": "MoH from atom 29, with 8 bonds to Mo and S", "note": "Mo leaves. It probably has to squeeze past another atom. Its own record lists doubts.", "r²SCAN": 18.0}]}, {"quantity": "the frozen removal energy, in eV", "methods_and_checks": ["In VASP, on few k-points. The energy to take the kicked atoms far away with every atom frozen, theirs and the slab's, as single points on the r²SCAN structure. The slab and the free atoms are each neutral, and each the lowest that a few starting spins led to. The other methods start from r²SCAN's electronic states, and only rVV10 has long-range dispersion. Nothing relaxes, so it's more than a desorption energy. It can't be measured."], "members": [{"member": "Mo from atom 29, with 7 bonds to H and S", "r²SCAN": 11.3, "r²SCAN+rVV10": 11.63, "PBEsol": 12.91, "RPBE": 10.82, "HSE06": 11.29}, {"member": "MoH from atom 29, with 8 bonds to Mo and S", "note": "Its own record lists doubts.", "r²SCAN": 11.53, "r²SCAN+rVV10": 11.91, "PBEsol": 13.24, "RPBE": 10.76, "HSE06": 11.44}], "agreement": {"margin": 0.1, "all methods": {"on_each_member's_sign": {"agree": 2, "disagree": 0}, "on_each_pair's_order": {"agree": 0, "disagree": 0, "too_close_to_tell": 1}}, "r²SCAN+rVV10 against r²SCAN": {"on_each_member's_sign": {"agree": 2, "disagree": 0}, "on_each_pair's_order": {"agree": 1, "disagree": 0}, "mean_difference": 0.355, "mean_absolute_difference_as_percent_of_the_mean_size": 3.1, "mean_absolute_difference_in_changes_between_members_as_percent_of_their_mean_size": 21.7}, "PBEsol against r²SCAN": {"on_each_member's_sign": {"agree": 2, "disagree": 0}, "on_each_pair's_order": {"agree": 1, "disagree": 0}, "mean_difference": 1.66, "mean_absolute_difference_as_percent_of_the_mean_size": 14.5, "mean_absolute_difference_in_changes_between_members_as_percent_of_their_mean_size": 43.5}, "RPBE against r²SCAN": {"on_each_member's_sign": {"agree": 2, "disagree": 0}, "on_each_pair's_order": {"agree": 0, "disagree": 0, "too_close_to_tell": 1}, "mean_difference": -0.625, "mean_absolute_difference_as_percent_of_the_mean_size": 5.5, "mean_absolute_difference_in_changes_between_members_as_percent_of_their_mean_size": 126.1}, "HSE06 against r²SCAN": {"on_each_member's_sign": {"agree": 2, "disagree": 0}, "on_each_pair's_order": {"agree": 1, "disagree": 0}, "mean_difference": -0.05, "mean_absolute_difference_as_percent_of_the_mean_size": 0.4, "mean_absolute_difference_in_changes_between_members_as_percent_of_their_mean_size": 34.8}}}]}